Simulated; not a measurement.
{"formula": "Mg2CdSeS2", "space_group": "Cmc2_1", "property": "point defect", "of": {"defect": "F on S's site"}, "method": {"name": "r²SCAN+rVV10 supercell at one k-point, searched from several starting structures in PBEsol, corrected for its size, and set against HSE06's band edges", "program": "VASP 6.6.1, with our DFT code for the band edges and the permittivity, and pydefect 0.10.1 for the correction", "known_error": "Twenty donors' levels were 0.15 eV from measured ones on average, but the seven deeper than 0.1 eV were 0.4 off and the worst 1.4; formation energies were 0.5 eV off for Schottky and Frenkel pairs, nearly all in halides, and a like calculation of neutral oxygen vacancies was 0.8 eV off."}, "notes": ["Charges from +1 to −1 were calculated, in a supercell of 48 atoms whose images lie 9.7 Å apart. There, at one mean-value k-point, away from Γ, VASP relaxed ten defect structures with PBEsol, and then, with r²SCAN+rVV10, the best at each charge that the defect held. A relaxation stops, often at its first step in the second functional, once it is predicted to gain under 4 meV more in the first or 8 meV in the second, and that gain is counted. One that runs out of steps may have up to 50 meV left. The size correction (after Kumagai and Oba) uses a static permittivity of 7.0 to 7.7 by axis.", "The remaining notes are on the crystal's structure and ground state.", "The gap in r²SCAN+rVV10 is typically 20 to 30% too narrow, by our tests."], "caution": "Some of these results are doubtful; see the notes after them.", "structure": {"cell": {"a": 12.379, "b": 7.112, "c": 6.644}, "sites": [["Mg", "8b", 0.1739, 0.1601, 0], ["Cd", "4a", 0, 0.3201, 0.4829], ["Se", "4a", 0, 0.3205, 0.8823], ["S", "8b", 0.1735, 0.1604, 0.3684]], "relaxed_in": "r²SCAN+rVV10", "starting_structure": "a calculated one from the Alexandria database"}, "values": {"host_band_gap_eV": 3.44, "stable_charges": null, "transition_levels": [{"charges": "+1/0", "above_valence_band_eV": null, "below_conduction_band_eV": null}, {"charges": "0/-1", "above_valence_band_eV": null, "below_conduction_band_eV": null}], "formation_energy_with_fermi_level_at_valence_band_top_eV": {"+1": -0.7, "0": null, "-1": 4.59}, "formation_energy_with_fermi_level_in_mid_gap_eV": null, "growth_for_these_energies": {"favours_the_defect": "most", "chemical_potentials_from_elements_at_0_K_eV": {"F": -5.06, "S": -1.91}, "in_equilibrium_with": ["the phases into which the crystal would decompose, in its place", "elemental Cd", "solid CdSe from the Materials Project", "solid MgS from the Materials Project", "solid MgF₂ from the Materials Project", "solid MgSe from the Materials Project"]}, "unpaired_electrons": {"+1": 0, "0": 1, "-1": 0}}, "ground_state": {"method": "r²SCAN+rVV10", "program": "our DFT code", "energy_above_hull_meV_per_atom": 59, "magnetic_order": "none"}, "notes_on_the_results": {"notes": ["Aligned by the mean electrostatic potential, HSE06's valence-band top lies 0.37 eV below r²SCAN+rVV10's, and its conduction-band bottom 0.14 eV above r²SCAN+rVV10's, whose gap is 2.93 eV with the supercell's settings. Unless it is said below, a deep level stays put while those edges move, so its depth changes by that edge's shift.", "The charges' crossing (+1/−1) lies 2.64 eV above the valence-band top.", "At a charge of +1, it has 2 Mg at 1.92 Å, where S had 3 Mg at 2.44 Å and 1 Cd at 2.55 Å (of which 1 Mg is now 4.36 Å away and 1 Cd is now 3.37 Å away), and lies 0.8 Å off the site, and one Mg atom has moved 1.2 Å away from the defect's site. At a charge of −1, it has 3 Mg at 2.06 Å, where S had 3 Mg at 2.44 Å and 1 Cd at 2.55 Å (of which 1 Cd is now 3.17 Å away), and lies 1.2 Å off the site. At a charge of 0 the defect has the localised electron. 39% of its orbital is on one Cd, with 22% in all on two Se, 8% on one S and 6% on one F nearby. The Cd's bond to S, of 2.48 Å, lengthens by 0.14 Å, and its 2 bonds to Se, of 2.59 Å, lengthen by 0.14 Å. The Cd moves 0.68 Å relative to those neighbours. Farther out, one Mg at 5.51 Å moves most, by 1.45 Å inwards.", "These energies put the crystal 59 meV per atom above its competing phases of other formulas, so it is taken as level with them, which narrows the chemical potentials' range or fixes them.", "The following capture's numbers are only for information, and aren't settled, since the energy of one of its two charges isn't. At a charge of 0 the defect can capture a hole from the valence-band top, which frees 2.34 eV. The atoms then move, by 12.1 amu^½ Å in mass-weighted distance, and give 0.95 eV to phonons, so the emission peaks at 1.39 eV. Of that relaxation, 0.20 eV is the correction for the cell's size, mostly for the ions' polarisation beyond it. The motion and its forces are only those within the cell. By the forces that set off that motion, the phonons' mean energy is 24 meV, and so the Huang–Rhys factor is 40. That makes the band 0.35 eV wide at half its height in the cold, and 0.54 eV at 300 K. The two states' parabolas cross 0.51 eV up, which is the classical barrier to capture without light. Any error in HSE06's gap passes into these energies.", "At a charge of 0 the electron is loosely trapped. In our tests such ones came out up to 1.1 eV deeper than in HSE06, so that charge's energy and levels aren't settled. That charge may be the lowest in mid-gap, so the energy there isn't settled.", "These numbers aren't settled, and are only for information. The charges that came out stable are +1, 0 and −1. With the Fermi level at the valence-band top, the formation energy came out at 1.64 eV at a charge of 0. A localised carrier's energy is from an orbital of the distorted cell without it, and moves with its band edge from r²SCAN to HSE06. Counted from the valence-band top, the runs put the level (+1/0) at 2.34 eV and the level (0/−1) at 2.95 eV. In mid-gap the formation energy came out at 1.02 eV.", "F₂ is taken as no richer than at 1000 K and 1 bar, and all else is at 0 K. With the Fermi level less than 0.70 eV above the valence-band top its energy is below zero, so it would form until it had pushed the Fermi level back. No growth is in equilibrium with so unstable a crystal. Its own atoms' chemical potentials are on average 0.06 eV higher than those that are used, and one element's may be many times that, which would shift the formation energies, but not the levels.", "Only the nearest neighbours are listed, so longer bonds may be left out. HSE06 often makes so wide a gap too narrow, by a few tenths of an eV or, in the widest, by over 2 eV, so levels may lie further from one edge or both than is given, and one just inside the true gap may be missed. The edges' error also passes into the formation energies of charged states, and of those with a shallow or localised carrier."]}, "run_times": {"this_property": ["Our DFT code, r²SCAN single point, 2 runs (12 atoms): 8 s (36 k-points) and 43 s (128 k-points) on 4 vCPUs.", "Our DFT code, r²SCAN single point with band energies, 3 runs (12 atoms): from 18 s (36 k-points, bands at 4 k-points) to 36 s (36 k-points, bands at 63 k-points) on 4 vCPUs (Intel Xeon), summing to 77 s.", "Our DFT code, HSE06 single point with band energies (12 atoms, 36 k-points, bands at 1 k-point): 70 s on 16 vCPUs (Intel Xeon).", "Our DFT code, r²SCAN DFPT Γ-point phonons, permittivity and Born charges with their ground state (12 atoms, 72 k-points, further k-points of its own for the field's response): 35 s on 16 vCPUs (AMD EPYC).", "pydefect, finite-size charge corrections, 14 runs: 2 to 4 s each on 4 vCPUs, summing to 36 s.", "Its runs, timed or not, include those on the perfect crystal, and any on an element, but not those behind its hull of competing phases."]}}